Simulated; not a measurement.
{"formula": "NaUP3O11", "space_group": "P2_1/c", "property": "surface energy and band edges", "of": {"face": "(0 1 0)", "termination": "NaO, with 2 O at 0.82 Å beneath it as cut"}, "method": {"name": "r²SCAN on a slab, with HSE06 for the band edges that are marked so", "program": "dft", "known_error": "In our tests on ten faces, ionisation energies were on average 0.4 eV off in HSE06 and 0.8 in r²SCAN, and up to 1.1 and 1.7 too low (MgO), and seven faces' affinities 0.3 and 0.4 eV off on average, and up to 0.9 and 1.2; the surface energy is untested."}, "notes": ["The band edges are the crystal's own, and leave out the face's states in the gap.", "The cut breaks 9.0 Na–O (2.30 to 3.05 Å) and 3.0 U–O (2.42 Å) bonds per nm², for the two new faces together.", "The slab is bare and stoichiometric. A learned potential (PET-OMat) chose its cut and starting positions, from which r²SCAN relaxed it, with its middle held. A reconstruction may have been missed.", "The remaining notes are on the crystal's structure and ground state.", "Where empty 5f levels set the gap, that in r²SCAN can be far narrower than a hybrid functional's, and we haven't tested it against measurement.", "With spin–orbit coupling a gap in r²SCAN is usually too narrow, so it needn't be nearer the real one than the gap without."], "caution": "The crystal's structure or ground state is in some doubt; see the notes after the results.", "values": {"surface_energy_J_per_m2": 0.36, "ionisation_energy_eV": 7.56, "electron_affinity_eV": 4.64, "ionisation_energy_hse06_eV": 8.58, "electron_affinity_hse06_eV": 3.67, "gap_at_face_eV": 2.46, "filled_surface_states_above_valence_top_eV": 0.22, "empty_surface_states_below_conduction_bottom_eV": 0.24, "tensile_surface_stress_averaged_over_directions_N_per_m": 0.2, "outer_atoms_move_out_from_slab_middle_A": {"O": -0.08, "Na": -0.42}}, "structure": {"cell": {"a": 7.068, "b": 13.495, "c": 9.758, "beta": 105.23}, "sites": [["Na", "4e", 0.2506, 0.0208, 0.0662], ["U", "4e", 0.3803, 0.152, 0.7538], ["P", "4e", 0.0234, 0.6678, 0.3077], ["P", "4e", 0.1594, 0.6281, 0.841], ["P", "4e", 0.3109, 0.6141, 0.1542], ["O", "4e", 0.0494, 0.0956, 0.705], ["O", "4e", 0.0478, 0.587, 0.4124], ["O", "4e", 0.0965, 0.6352, 0.1718], ["O", "4e", 0.1763, 0.2103, 0.2512], ["O", "4e", 0.1725, 0.7439, 0.8752], ["O", "4e", 0.2615, 0.5815, 0.9921], ["O", "4e", 0.2851, 0.6029, 0.7442], ["O", "4e", 0.3493, 0.1703, 0.5705], ["O", "4e", 0.4021, 0.5265, 0.2397], ["O", "4e", 0.4178, 0.1228, 0.9382], ["O", "4e", 0.4225, 0.7085, 0.1784]], "relaxed_in": "r²SCAN", "starting_structure": "a calculated one from the Materials Project", "slab": {"atoms": 128, "thickness_A": 27.0, "surface_cell": {"a": 7.07, "b": 9.76, "gamma": 105.2}}}, "ground_state": {"method": "r²SCAN", "program": "dft", "energy_above_hull_meV_per_atom": 0, "magnetic_order": "none"}, "notes_on_the_results": {"notes": ["The band edges in HSE06 rest on its gap for the crystal, of 4.91 eV. Spin–orbit coupling, which is left out, may narrow this gap, as it does those of UO₃'s forms by 0.4 to 1.0 eV (Wei et al., 2025). Without it, HSE06's gaps for four of those are 0.3 to 1.3 eV wider than the measured ones. A uranyl group also absorbs light from about 2.5 eV (Skrodzki et al., 2018, Sci. Rep. 8, 11629), by an excitation within the group, which a band gap leaves out.", "The values leave out spin–orbit coupling, which takes the crystal's gap from 2.92 to 2.51 eV, and can move both band edges.", "Another cut of this face gives 0.42 J/m².", "The remaining notes are on the crystal's structure and ground state.", "The ground state's band edges weren't searched for again with spin–orbit coupling, so its gap with that may be too wide."]}, "run_times": {"this_property": ["The learned potential PET-OMat, first guess at the structure, which DFT may not use (64 atoms): 22 s on 4 vCPUs (AMD EPYC).", "The learned potential PET-OMat, screening and relaxations of candidate slabs, 4 runs: from 4.8 min (at most 128 atoms, 1 face) to 21 min (at most 200 atoms, 6 faces) on 16 vCPUs, summing to 53 min.", "r²SCAN relaxation in a fixed cell, 7 runs (cell with vacuum): from 48 s (64 atoms, 6 k-points, 8 steps) to 5.4 min (128 atoms, 6 k-points, 9 steps) on 16 vCPUs (Intel Xeon), summing to 18 min.", "r²SCAN single point, 13 runs: from 20 s (64 atoms, 4 k-points, cell with vacuum) to 3.0 min (192 atoms, 6 k-points, cell with vacuum) on 16 vCPUs (Intel Xeon), summing to 14 min.", "r²SCAN single point with band energies, 5 runs: from 15 s (64 atoms, 12 k-points, bands at 1 k-point) to 6.2 min (192 atoms, 6 k-points, bands at 12 k-points, cell with vacuum) on 16 vCPUs (Intel Xeon), summing to 12 min.", "HSE06 single point with band energies (64 atoms, 12 k-points, bands at 3 k-points): 8.4 min on 32 vCPUs (Intel Xeon).", "HSE06 single point, 2 runs (64 atoms, 4 k-points, cell with vacuum): 17 to 31 min each on 16 vCPUs (Intel Xeon).", "HSE06 single point (128 atoms, 2 k-points, cell with vacuum): 38 min on 32 vCPUs (Intel Xeon).", "Together these used 63 vCPU-hours.", "These runs were for 4 cuts of its faces together."]}}